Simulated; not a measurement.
{"formula": "Zn3TeS2", "space_group": "Cc", "property": "electric field gradients and quadrupole couplings", "method": {"name": "r²SCAN", "program": "dft", "known_error": "In our tests on 74 crystals, 83 quadrupole couplings of various elements lay typically 10% from the measured ones, and within 25% four times in five, though small ones can be far off."}, "notes": ["The gradients are for atoms at rest. Vzz is the tensor's principal value of largest size. A coupling is the size of eQVzz/h, for the isotope's tabulated quadrupole moment Q (Stone, IAEA, INDC(NDS)-0833, 2021). A site's number counts its element's sites in the structure's order.", "Spin–orbit coupling is left out, which can move the gradients at and beside Te. In our tests it moved some heavy elements' by next to nothing, and Bi's in Bi₂Se₃ by over half.", "The remaining notes are on the crystal's structure and ground state.", "The gap in r²SCAN is typically 20 to 30% too narrow, by our tests."], "caution": "Some of these results are doubtful; see the notes after them.", "structure": {"cell": {"a": 6.892, "b": 11.947, "c": 6.883, "beta": 109.35}, "sites": [["Zn", "4a", 0, 0.0813, 0], ["Zn", "4a", 0.0364, 0.2355, 0.5024], ["Zn", "4a", 0.0448, 0.3992, 0.0326], ["Te", "4a", 0.4021, 0.0859, 0.1348], ["S", "4a", 0.4005, 0.2568, 0.6369], ["S", "4a", 0.4021, 0.4171, 0.1359]], "relaxed_in": "r²SCAN", "starting_structure": "a calculated one from the Alexandria database"}, "values": {"sites": {"Zn1": {"Vzz_1e21_V_per_m2": 1.09, "asymmetry": 0.43, "Vzz_axis": "towards a neighbouring Te", "isotope": "67Zn", "quadrupole_coupling_size_MHz": 3.22, "highest_NQR_line_MHz": 0.935}, "Zn2": {"Vzz_1e21_V_per_m2": 1.02, "asymmetry": 0.35, "Vzz_axis": "at 90° to its shortest bond (to S)", "isotope": "67Zn", "quadrupole_coupling_size_MHz": 3.0, "highest_NQR_line_MHz": 0.881}, "Zn3": {"Vzz_1e21_V_per_m2": -1.73, "asymmetry": 0.81, "Vzz_axis": "at 26° to its shortest bond (to S)", "isotope": "67Zn", "quadrupole_coupling_size_MHz": 5.1, "highest_NQR_line_MHz": 1.39}, "Te": {"Vzz_1e21_V_per_m2": -3.78, "asymmetry": 0.45}, "S1": {"Vzz_1e21_V_per_m2": 1.21, "asymmetry": 0.93, "isotope": "33S", "quadrupole_coupling_size_MHz": 2.03, "highest_NQR_line_MHz": 1.15}, "S2": {"Vzz_1e21_V_per_m2": 2.16, "asymmetry": 0.56, "isotope": "33S", "quadrupole_coupling_size_MHz": 3.63, "highest_NQR_line_MHz": 1.91}}}, "ground_state": {"method": "r²SCAN", "program": "dft", "energy_above_hull_meV_per_atom": 42, "magnetic_order": "none"}, "notes_on_the_results": {"notes": ["Where the asymmetry is near 1, Vzz's sign and axis say little."]}, "run_times": {"this_property": ["r²SCAN single point with electric field gradients (12 atoms, 160 k-points): 31 s on 4 vCPUs (Intel Xeon)."]}}